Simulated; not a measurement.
{"series": "Wet etching by water, with 3 further water molecules: Ge–H, with OH or GeH₃ on the centre", "what_changes": "the number of GeH₃ groups on the centre", "about": "These values are gathered from the members' own records, and the series may have further members that aren't given here. A pair of members is compared in the methods that have both. The methods disagree on it if two put it in opposite orders, each by more than any stated margin, and it's otherwise too close to tell if one is within that margin. Signs are counted likewise. A percentage is null where the mean size is within the margin. Agreement between methods doesn't show that they're right.", "quantities": [{"quantity": "the free-energy barrier at 25 °C, in kJ/mol, as the largest rise from the separate reactants, their complex or an intermediate", "methods_and_checks": ["Each cluster is a free molecule, whose name gives the bond that breaks after a dash, or as atoms 1 and 2 of its SMILES, and one step's rate isn't a film's etch rate. The functionals' values are def2-TZVPD single points by PySCF 2.15.1, in SMD water unless another continuum is named, on B3LYP-D4's structures, which a learned potential proposed, and with B3LYP-D4's vibrations. Any CCSD(T) is Psi4 1.11's DLPNO, with MP2's correction to the basis limit and ωB97M-V's solvation. The separate reactants are the cluster alone, and the etchant with its waters, each at 1 mol/L but for water, which is pure. Every method's barrier is along the path whose top is the lowest found by ωB97M-V, though it may start from a minimum beside that path, and every method's highest free energy is on that same path, which needn't be the lowest by the other methods. These calculations missed their check against measurements. ωB97M-V's barriers are 13 kJ/mol (17%) off on average for molecules in water, and order 49 of 53 clearly different pairs rightly, but its differences are about as far off as the measured ones are large. Against films' etch rates it's 27 kJ/mol (30%) off for Si, Ge and their compounds, and 44 (54%) too low for metals' oxides. It orders only 24 of 35 clear pairs of films rightly, and wrongly makes nitride faster than silica in dilute HF, and Ge slower than Si in H₂O₂."], "members": [{"member": "Ge(OH)₃–H", "note": "Associative.", "ωB97M-V": 145.4, "PBE0-D3(BJ)": 133.6, "r²SCAN-D4": 116.0, "LC-ωPBE-D3(BJ)": 148.1, "CCSD(T)": 160.9, "ωB97M-V in C-PCM": 143.6}, {"member": "Ge(GeH₃)(OH)₂–H", "note": "Associative.", "ωB97M-V": 148.1, "PBE0-D3(BJ)": 134.3, "r²SCAN-D4": 117.2, "LC-ωPBE-D3(BJ)": 151.4, "ωB97M-V in C-PCM": 144.2}, {"member": "Ge(GeH₃)₂(OH)–H", "note": "Direct.", "ωB97M-V": 160.9, "PBE0-D3(BJ)": 147.9, "r²SCAN-D4": 134.7, "LC-ωPBE-D3(BJ)": 160.7, "ωB97M-V in C-PCM": 175.6}, {"member": "Ge(GeH₃)₃–H", "note": "Direct.", "ωB97M-V": 197.5, "PBE0-D3(BJ)": 188.5, "r²SCAN-D4": 177.2, "LC-ωPBE-D3(BJ)": 199.7, "ωB97M-V in C-PCM": 211.3}], "agreement": {"margin": 4.0, "all methods": {"on_each_member's_sign": {"agree": 4, "disagree": 0}, "on_each_pair's_order": {"agree": 5, "disagree": 0, "too_close_to_tell": 1}}, "PBE0-D3(BJ) against ωB97M-V": {"on_each_member's_sign": {"agree": 4, "disagree": 0}, "on_each_pair's_order": {"agree": 5, "disagree": 0, "too_close_to_tell": 1}, "mean_difference": -11.9, "mean_absolute_difference_as_percent_of_the_mean_size": 7.3, "mean_absolute_difference_in_changes_between_members_as_percent_of_their_mean_size": 9.2}, "r²SCAN-D4 against ωB97M-V": {"on_each_member's_sign": {"agree": 4, "disagree": 0}, "on_each_pair's_order": {"agree": 5, "disagree": 0, "too_close_to_tell": 1}, "mean_difference": -26.7, "mean_absolute_difference_as_percent_of_the_mean_size": 16.4, "mean_absolute_difference_in_changes_between_members_as_percent_of_their_mean_size": 20.7}, "LC-ωPBE-D3(BJ) against ωB97M-V": {"on_each_member's_sign": {"agree": 4, "disagree": 0}, "on_each_pair's_order": {"agree": 5, "disagree": 0, "too_close_to_tell": 1}, "mean_difference": 2.0, "mean_absolute_difference_as_percent_of_the_mean_size": 1.3, "mean_absolute_difference_in_changes_between_members_as_percent_of_their_mean_size": 6.5}, "ωB97M-V in C-PCM against ωB97M-V": {"on_each_member's_sign": {"agree": 4, "disagree": 0}, "on_each_pair's_order": {"agree": 5, "disagree": 0, "too_close_to_tell": 1}, "mean_difference": 5.7, "mean_absolute_difference_as_percent_of_the_mean_size": 5.2, "mean_absolute_difference_in_changes_between_members_as_percent_of_their_mean_size": 42.2}}}, {"quantity": "the path's highest free energy above the separate reactants at 25 °C, in kJ/mol", "methods_and_checks": ["Each cluster is a free molecule, whose name gives the bond that breaks after a dash, or as atoms 1 and 2 of its SMILES, and one step's rate isn't a film's etch rate. The functionals' values are def2-TZVPD single points by PySCF 2.15.1, in SMD water unless another continuum is named, on B3LYP-D4's structures, which a learned potential proposed, and with B3LYP-D4's vibrations. Any CCSD(T) is Psi4 1.11's DLPNO, with MP2's correction to the basis limit and ωB97M-V's solvation. The separate reactants are the cluster alone, and the etchant with its waters, each at 1 mol/L but for water, which is pure. Every method's barrier is along the path whose top is the lowest found by ωB97M-V, though it may start from a minimum beside that path, and every method's highest free energy is on that same path, which needn't be the lowest by the other methods. These calculations missed their check against measurements. ωB97M-V's barriers are 13 kJ/mol (17%) off on average for molecules in water, and order 49 of 53 clearly different pairs rightly, but its differences are about as far off as the measured ones are large. Against films' etch rates it's 27 kJ/mol (30%) off for Si, Ge and their compounds, and 44 (54%) too low for metals' oxides. It orders only 24 of 35 clear pairs of films rightly, and wrongly makes nitride faster than silica in dilute HF, and Ge slower than Si in H₂O₂."], "members": [{"member": "Ge(OH)₃–H", "ωB97M-V": 145.4, "PBE0-D3(BJ)": 133.6, "r²SCAN-D4": 116.0, "LC-ωPBE-D3(BJ)": 148.1, "CCSD(T)": 160.9, "ωB97M-V in C-PCM": 143.6}, {"member": "Ge(GeH₃)(OH)₂–H", "ωB97M-V": 148.1, "PBE0-D3(BJ)": 134.3, "r²SCAN-D4": 117.2, "LC-ωPBE-D3(BJ)": 151.4, "ωB97M-V in C-PCM": 144.2}, {"member": "Ge(GeH₃)₂(OH)–H", "ωB97M-V": 160.9, "PBE0-D3(BJ)": 147.9, "r²SCAN-D4": 134.7, "LC-ωPBE-D3(BJ)": 160.7, "ωB97M-V in C-PCM": 175.6}, {"member": "Ge(GeH₃)₃–H", "ωB97M-V": 197.5, "PBE0-D3(BJ)": 188.5, "r²SCAN-D4": 177.2, "LC-ωPBE-D3(BJ)": 199.7, "ωB97M-V in C-PCM": 211.3}], "agreement": {"margin": 4.0, "all methods": {"on_each_member's_sign": {"agree": 4, "disagree": 0}, "on_each_pair's_order": {"agree": 5, "disagree": 0, "too_close_to_tell": 1}}, "PBE0-D3(BJ) against ωB97M-V": {"on_each_member's_sign": {"agree": 4, "disagree": 0}, "on_each_pair's_order": {"agree": 5, "disagree": 0, "too_close_to_tell": 1}, "mean_difference": -11.9, "mean_absolute_difference_as_percent_of_the_mean_size": 7.3, "mean_absolute_difference_in_changes_between_members_as_percent_of_their_mean_size": 9.2}, "r²SCAN-D4 against ωB97M-V": {"on_each_member's_sign": {"agree": 4, "disagree": 0}, "on_each_pair's_order": {"agree": 5, "disagree": 0, "too_close_to_tell": 1}, "mean_difference": -26.7, "mean_absolute_difference_as_percent_of_the_mean_size": 16.4, "mean_absolute_difference_in_changes_between_members_as_percent_of_their_mean_size": 20.7}, "LC-ωPBE-D3(BJ) against ωB97M-V": {"on_each_member's_sign": {"agree": 4, "disagree": 0}, "on_each_pair's_order": {"agree": 5, "disagree": 0, "too_close_to_tell": 1}, "mean_difference": 2.0, "mean_absolute_difference_as_percent_of_the_mean_size": 1.3, "mean_absolute_difference_in_changes_between_members_as_percent_of_their_mean_size": 6.5}, "ωB97M-V in C-PCM against ωB97M-V": {"on_each_member's_sign": {"agree": 4, "disagree": 0}, "on_each_pair's_order": {"agree": 5, "disagree": 0, "too_close_to_tell": 1}, "mean_difference": 5.7, "mean_absolute_difference_as_percent_of_the_mean_size": 5.2, "mean_absolute_difference_in_changes_between_members_as_percent_of_their_mean_size": 42.2}}}, {"quantity": "the free energy of the whole reaction with the neutral reagent, between separate molecules with no explicit water at 25 °C, in kJ/mol", "methods_and_checks": ["Each cluster is a free molecule, whose name gives the bond that breaks after a dash, or as atoms 1 and 2 of its SMILES, and one step's rate isn't a film's etch rate. The functionals' values are def2-TZVPD single points by PySCF 2.15.1, in SMD water unless another continuum is named, on B3LYP-D4's structures, which a learned potential proposed, and with B3LYP-D4's vibrations. Any CCSD(T) is Psi4 1.11's DLPNO, with MP2's correction to the basis limit and ωB97M-V's solvation. The separate reactants are the cluster alone, and the etchant with its waters, each at 1 mol/L but for water, which is pure.", "Against eight measured equilibria, ωB97M-V's net reactions are 28 kJ/mol (109%) too favourable for the four in which HF replaces a borate's OH, and 6 (47%) off on average for the rest."], "members": [{"member": "Ge(OH)₃–H", "ωB97M-V": -14.8, "PBE0-D3(BJ)": -10.3, "r²SCAN-D4": -22.5, "LC-ωPBE-D3(BJ)": -12.5, "CCSD(T)": -14.0, "ωB97M-V in C-PCM": -23.0}, {"member": "Ge(GeH₃)(OH)₂–H", "ωB97M-V": -26.3, "PBE0-D3(BJ)": -20.5, "r²SCAN-D4": -33.1, "LC-ωPBE-D3(BJ)": -21.9, "CCSD(T)": -24.6, "ωB97M-V in C-PCM": -30.2}, {"member": "Ge(GeH₃)₂(OH)–H", "ωB97M-V": -18.6, "PBE0-D3(BJ)": -11.7, "r²SCAN-D4": -23.2, "LC-ωPBE-D3(BJ)": -14.1, "CCSD(T)": -15.0, "ωB97M-V in C-PCM": -20.7}, {"member": "Ge(GeH₃)₃–H", "ωB97M-V": 9.2, "PBE0-D3(BJ)": 14.6, "r²SCAN-D4": 3.7, "LC-ωPBE-D3(BJ)": 13.9, "CCSD(T)": 12.6, "ωB97M-V in C-PCM": 7.8}], "agreement": {"margin": 4.0, "all methods": {"on_each_member's_sign": {"agree": 3, "disagree": 0, "too_close_to_tell": 1}, "on_each_pair's_order": {"agree": 5, "disagree": 0, "too_close_to_tell": 1}}, "PBE0-D3(BJ) against ωB97M-V": {"on_each_member's_sign": {"agree": 4, "disagree": 0}, "on_each_pair's_order": {"agree": 5, "disagree": 0, "too_close_to_tell": 1}, "mean_difference": 5.65, "mean_absolute_difference_as_percent_of_the_mean_size": 32.8, "mean_absolute_difference_in_changes_between_members_as_percent_of_their_mean_size": 6.9}, "r²SCAN-D4 against ωB97M-V": {"on_each_member's_sign": {"agree": 3, "disagree": 0, "too_close_to_tell": 1}, "on_each_pair's_order": {"agree": 5, "disagree": 0, "too_close_to_tell": 1}, "mean_difference": -6.15, "mean_absolute_difference_as_percent_of_the_mean_size": 35.7, "mean_absolute_difference_in_changes_between_members_as_percent_of_their_mean_size": 9.6}, "LC-ωPBE-D3(BJ) against ωB97M-V": {"on_each_member's_sign": {"agree": 4, "disagree": 0}, "on_each_pair's_order": {"agree": 5, "disagree": 0, "too_close_to_tell": 1}, "mean_difference": 3.98, "mean_absolute_difference_as_percent_of_the_mean_size": 23.1, "mean_absolute_difference_in_changes_between_members_as_percent_of_their_mean_size": 6.6}, "CCSD(T) against ωB97M-V": {"on_each_member's_sign": {"agree": 4, "disagree": 0}, "on_each_pair's_order": {"agree": 5, "disagree": 0, "too_close_to_tell": 1}, "mean_difference": 2.38, "mean_absolute_difference_as_percent_of_the_mean_size": 13.8, "mean_absolute_difference_in_changes_between_members_as_percent_of_their_mean_size": 9.2}, "ωB97M-V in C-PCM against ωB97M-V": {"on_each_member's_sign": {"agree": 4, "disagree": 0}, "on_each_pair's_order": {"agree": 5, "disagree": 0, "too_close_to_tell": 1}, "mean_difference": -3.9, "mean_absolute_difference_as_percent_of_the_mean_size": 22.6, "mean_absolute_difference_in_changes_between_members_as_percent_of_their_mean_size": 20.1}}}]}